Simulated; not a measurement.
{"formula": "Fe10OF19", "space_group": "P1", "property": "relaxed structure and formation energy", "method": {"name": "r²SCAN+U (U = 2.5 eV on Fe)", "program": "dft", "known_error": "On oxides and halides with a U in our tests, it missed measured formation enthalpies by 0.03 eV per atom and volumes by 1% on average. Its competing phases and elements may have used any of our builds. Put on one zero, their energies agreed within 0.13 meV per atom in nine of ten, but about one magnetic run in fifty ended in another state."}, "notes": ["A learned potential took the relaxation's first steps, and DFT finished it. No distortion of lower symmetry was looked for, except any that an order of spins or orbitals brings, so the crystal may be unstable against one.", "The hull is built from a list of measured and predicted phases of these elements, in the same method. Most of those were relaxed by a learned potential and then loosely by DFT, which in a few left the potential's cell as it was.", "The energies of the metals with a U, and of O₂, F₂ and Cl₂, each have a shift that is fitted to measured formation enthalpies.", "In our tests on fluorides of Cr and Co, the method favoured the metal's higher valence by about 0.2 eV per metal atom, which bears on the energy above the hull.", "A label such as Fe1 counts that element's sites, in the structure's order.", "The formation energy is relative to Fe's fitted energy, O₂'s fitted energy and F₂'s fitted energy.", "In our tests on five chlorides and bromides, the gap in r²SCAN with a U was up to 1.5 eV too narrow. We have tested no fluoride, whose gap may be several eV too narrow.", "r²SCAN+U can choose the wrong magnetic order, or give one to a crystal that really has none."], "caution": "Some of these results are doubtful; see the notes after them.", "values": {"formation_energy_eV_per_atom": -2.481, "energy_above_hull_meV_per_atom": 15, "band_gap_eV": 1.24, "density_g_per_cm3": 4.28, "volume_Å3_per_atom": 12.1, "magnetic_order": "ferrimagnetic", "kind_of_order_is_decided_in_this_method": true, "net_moment_μB_per_formula_unit": 1.0, "dimensions_of_bonding": 3, "is_polar": true, "nearest_neighbours_Å": {"Fe–O": 1.82, "Fe–F": 1.97}, "neighbours": {"Fe1, Fe2, Fe3, Fe4, Fe5, Fe6 and Fe7": "6 F at 1.98 to 2.16 Å [FeF₆ octahedron, angles 75 to 106°]", "Fe8 and Fe9": "1 O at 1.82 to 1.92 Å and 5 F at 1.97 to 2.17 Å [FeOF₅ octahedron, uneven bonds, angles 78 to 104°]", "Fe10": "5 F at 2.00 to 2.22 Å and 1 O at 2.07 Å [FeF₅O octahedron, uneven bonds, angles 75 to 108°]", "O": "3 Fe (1 at 1.82, 1 at 1.92 and 1 at 2.07 Å)", "F1, F2, F4, F5, F6, F7, F8, F9, F10, F11, F12, F13, F14, F15, F16, F18 and F19": "3 Fe at 1.97 to 2.22 Å", "F3": "3 Fe (1 at 2.10, 1 at 2.14 and 1 at 2.16 Å)", "F17": "3 Fe (1 at 1.98, 1 at 2.10 and 1 at 2.11 Å)"}, "shortest_distances_of_other_pairs_Å": {"Fe–Fe": 3.06}, "lowest_mixture_of_other_formulas": [{"formula": "FeF2", "space_group": "P4_2/mnm", "share_of_atoms": 0.9, "formation_energy_eV_per_atom": -2.537, "structure_is_from": "the Materials Project"}, {"formula": "Fe2O3", "space_group": "R-3c", "share_of_atoms": 0.056, "formation_energy_eV_per_atom": -1.703, "structure_is_from": "the Materials Project"}, {"formula": "FeF3", "space_group": "R-3c", "share_of_atoms": 0.044, "formation_energy_eV_per_atom": -2.638, "structure_is_from": "the Materials Project"}], "energy_above_that_mixture_meV_per_atom": 15}, "structure": {"cell": {"a": 4.708, "b": 5.733, "c": 13.606, "alpha": 81.2, "beta": 89.77, "gamma": 89.65}, "sites": [["Fe", "1a", 0, 0, 0], ["Fe", "1a", -0.0027, 0.4091, 0.7997], ["Fe", "1a", 0.006, 0.8105, 0.5941], ["Fe", "1a", 0.4962, 0.5036, 0.0011], ["Fe", "1a", 0.4986, 0.3111, 0.5995], ["Fe", "1a", 0.5003, 0.9062, 0.7986], ["Fe", "1a", 0.5021, 0.0982, 0.1997], ["Fe", "1a", 0.5117, 0.6941, 0.3956], ["Fe", "1a", 0.9793, 0.2301, 0.3954], ["Fe", "1a", 0.9847, 0.5991, 0.2077], ["O", "1a", 0.7993, 0.5044, 0.346], ["F", "1a", 0.1942, 0.6781, 0.0629], ["F", "1a", 0.1959, 0.4894, 0.6586], ["F", "1a", 0.2008, 0.9051, 0.451], ["F", "1a", 0.1987, 0.0857, 0.8585], ["F", "1a", 0.2052, 0.2654, 0.2687], ["F", "1a", 0.2864, 0.3806, 0.4625], ["F", "1a", 0.2962, 0.181, 0.0608], ["F", "1a", 0.2993, 0.5861, 0.8592], ["F", "1a", 0.3025, 0.9882, 0.656], ["F", "1a", 0.3012, 0.7806, 0.2575], ["F", "1a", 0.6891, 0.637, 0.5426], ["F", "1a", 0.6991, 0.8231, 0.9391], ["F", "1a", 0.7021, 0.416, 0.1399], ["F", "1a", 0.7013, 0.2284, 0.7378], ["F", "1a", 0.7143, 0.0196, 0.3398], ["F", "1a", 0.7961, 0.3227, 0.9393], ["F", "1a", 0.7983, 0.919, 0.1393], ["F", "1a", 0.8041, 0.7324, 0.7369], ["F", "1a", 0.8022, 0.1385, 0.5317]], "relaxed_in": "r²SCAN+U (U = 2.5 eV on Fe)", "before_relaxation": {"source": "a calculated one from the Materials Project", "space_group": "P1", "cell": {"a": 4.81, "b": 5.83, "c": 13.816, "alpha": 80.21, "beta": 89.79, "gamma": 89.81}, "sites": [["Fe", "1a", 0, 0, 0], ["Fe", "1a", 0, 0.4029, 0.7982], ["Fe", "1a", 0.0059, 0.8046, 0.5934], ["Fe", "1a", 0.4969, 0.5027, 0.0005], ["Fe", "1a", 0.4995, 0.3042, 0.5974], ["Fe", "1a", 0.5023, 0.9013, 0.7977], ["Fe", "1a", 0.5047, 0.098, 0.1992], ["Fe", "1a", 0.5169, 0.6924, 0.3949], ["Fe", "1a", 0.9867, 0.225, 0.3941], ["Fe", "1a", 0.989, 0.5988, 0.2059], ["O", "1a", 0.8116, 0.502, 0.3442], ["F", "1a", 0.1971, 0.6776, 0.0629], ["F", "1a", 0.1984, 0.4832, 0.6566], ["F", "1a", 0.2004, 0.9053, 0.4508], ["F", "1a", 0.2006, 0.0799, 0.858], ["F", "1a", 0.205, 0.2631, 0.2666], ["F", "1a", 0.2919, 0.3783, 0.4604], ["F", "1a", 0.2991, 0.1793, 0.0597], ["F", "1a", 0.2993, 0.5823, 0.8584], ["F", "1a", 0.3044, 0.9814, 0.6548], ["F", "1a", 0.3067, 0.7794, 0.258], ["F", "1a", 0.6928, 0.6296, 0.5405], ["F", "1a", 0.7002, 0.8222, 0.9385], ["F", "1a", 0.7032, 0.4167, 0.1382], ["F", "1a", 0.7043, 0.2222, 0.7353], ["F", "1a", 0.7139, 0.0208, 0.3402], ["F", "1a", 0.7976, 0.3231, 0.9376], ["F", "1a", 0.8005, 0.9204, 0.139], ["F", "1a", 0.8028, 0.7254, 0.7353], ["F", "1a", 0.8062, 0.1333, 0.5303]]}}, "notes_on_the_results": {"notes": ["Through its 0 to 1 O and 5 to 6 F, each Fe shares edges with 2 Fe, and corners with 8 Fe (Fe–F/O–Fe 122 to 141°).", "Another structure of this formula, one from the Materials Project in space group Amm2, lies 4 meV per atom below the crystal, which counts as a tie, and has nearly the same volume.", "Occupations of the d shells' natural orbitals, out of 1 for each spin, with U = 2.5 eV on Fe: Fe1, majority 1.00 × 4, 0.99 and minority 0.99, 0.10, 0.06, 0.03 × 2; Fe2, majority 1.00 × 4, 0.99 and minority 0.99, 0.10, 0.06, 0.03 × 2; Fe3, majority 1.00 × 4, 0.99 and minority 0.99, 0.10, 0.05, 0.03 × 2; Fe4, majority 1.00 × 4, 0.99 and minority 0.99, 0.10, 0.06, 0.03 × 2. Other sites are left out.", "The electrons with a U may settle in several states, and this is the lowest that a search found in this cell.", "Whether the band gap is direct is left open, since the calculated cell is nearly 5 copies of a smaller one, whose bands it folds together."]}, "run_times": {"relaxation_and_ground_state": ["The learned potential PET-OMat, first guess at the structure, which DFT may not use (30 atoms): 12 s on 4 vCPUs (AMD EPYC).", "r²SCAN+U single point, 63 runs: from 10 s (30 atoms, 16 k-points, spin-polarised, light settings) to 4.8 min (30 atoms, 112 k-points, spin-polarised) on 16 vCPUs, summing to 69 min.", "r²SCAN+U search for the lowest filling of the orbitals, 2 runs (30 atoms, 9 k-points, spin-polarised, light settings): 2.1 to 19 min each on 4 vCPUs (Intel Xeon).", "r²SCAN+U relaxation, 4 runs (spin-polarised): from 50 s (30 atoms, 32 k-points, 6 steps) to 4.6 min (60 atoms, 18 k-points, 6 steps) on 16 vCPUs (Intel Xeon), summing to 11 min.", "r²SCAN+U single point with band energies, 2 runs (30 atoms, 112 k-points, spin-polarised): 87 s (bands at 31 k-points) and 3.9 min (bands at 102 k-points) on 16 vCPUs (Intel Xeon).", "Together these used 24 vCPU-hours."]}}